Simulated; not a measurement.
{"formula": "ZrRh4Zn2In", "space_group": "P4/mmm", "property": "optical response and colour of a metal", "method": {"name": "r²SCAN", "program": "dft", "known_error": "In our tests on 21 metals, its reflectance near 633 nm missed the measured one by 4 percentage points in the median, but by 19 to 28 in copper, TiN and AuAl₂, and in an earlier test by 38 in VN."}, "notes": ["The spectrum is that of independent particles, without local fields or spin–orbit coupling. The free electrons' damping isn't calculated, but taken as 0.1 eV. The transitions between bands are smeared by 0.1 eV, and their lifetimes, which would smooth peaks and dips, are left out.", "A reflectance is a flat surface's at normal incidence, and the colour is that of its mirror reflection in daylight. They and ε are means over polarisations. The film is free-standing and has that mean ε, and the sunlight is AM1.5G. The sphere is far smaller than the wavelength, and a value for a range is a mean over photon energy.", "The lowest plasmon is taken as the first energy at which ε₁ rises through zero with an ε₂ under 2, or under 5 if that zero is sharp. The strongest peak of energy loss can lie far higher. Over 8 eV ε₁ often grazes zero, so the plasmon can be many eV wide, and another zero could have counted. Its energy hasn't been tested against measurement."], "values": {"unscreened_plasma_energy_of_free_electrons_eV": 3.69, "least_unscreened_plasma_energy_over_polarisations_eV": 3.62, "polarisation_of_plasmon_and_onset": "none, as they are those of the mean ε", "lowest_plasmon_eV": 13.39, "interband_onset_eV": null, "reflectance_percent": {"450 nm": 52, "550 nm": 52, "633 nm": 54, "650 nm": 53}, "permittivity_at_633_nm": {"ε1": 5.7, "ε2": 23}, "interband_ε2": {"0.5 eV": 24, "0.75 eV": 25, "1 eV": 24, "1.25 eV": 27, "1.5 eV": 23, "2 eV": 22, "3 eV": 17, "5 eV": 9.5}, "colour_CIELAB": {"L*": 77, "a*": 1, "b*": 0, "C*": 1}, "sunlight_absorbed_by_an_opaque_piece_percent": 47, "daylight_through_a_10_nm_film_percent": 20, "width_of_hyperbolic_range_eV": 0.0, "absorption_of_a_small_sphere_in_water_um2_per_um3": {"400 to 700 nm": 12, "700 to 1350 nm": 4.6}, "mean_interband_ε2_from_800_to_2500_nm": 25}, "structure": {"cell": {"a": 4.38, "c": 6.291}, "sites": [["Zr", "1a", 0, 0, 0], ["Rh", "4i", 0, 0.5, 0.2516], ["Zn", "1b", 0, 0, 0.5], ["Zn", "1c", 0.5, 0.5, 0], ["In", "1d", 0.5, 0.5, 0.5]], "relaxed_in": "r²SCAN", "starting_structure": "a calculated one from the Open Quantum Materials Database"}, "ground_state": {"method": "r²SCAN", "program": "dft", "energy_above_hull_meV_per_atom": 0, "magnetic_order": "none"}, "notes_on_the_results": {"notes": ["The free electrons' plasma energy is 3.69 eV (3.6 across c and 3.8 along c). The mean ε₁ first rises through zero at 0.65 eV, but with an ε₂ of 29 that is too damped to count as a plasmon. The lowest zero that is sharp, or has little loss, is the plasmon at 13.39 eV.", "The mean ε₂ of the transitions between bands is already over 1 at 0.3 eV, the lowest energy that is looked at, so no onset is given. A clear window, in which it stays under 1 just above the plasmon, is looked for only where the plasmon lies under 5 eV.", "At 633 nm, by axis, ε is 0.97 + 27i across c and 15 + 16i along c. Depending on the polarisation, it reflects 58% across c and 46% along c, a contrast of 12 points.", "The absorption of a small sphere of it in water has no strong, clear peak between 0.5 and 5 eV, but rises to 50 μm² per μm³ by 5 eV. The sphere's plasmon needs ε₁ near −3.5 and a small ε₂.", "From 2.49 eV to 3.73 eV, ε₁ is negative for one polarisation and positive for another, and that is the widest of several such stretches. But to count as hyperbolic it has to be larger in size than ε₂ in both, and no such range is 0.05 eV wide. Within that stretch it comes nearest at 2.60 eV, where ε is 4.0 + 18i across c and −5.7 + 25i along c."]}, "run_times": {"this_property": ["r²SCAN single point with independent-particle optics (8 atoms, 490 k-points, 63 empty bands): 32 min on 4 vCPUs (AMD EPYC)."]}}